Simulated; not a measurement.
{"material": "amorphous CaZrO₃ on Ge", "family": "amorphous insulators on silicon, germanium and other cubic channels", "design": {"channel": "Ge", "host": "Ca", "guest": "Zr", "share": 0.5, "nitrogen": 0}, "what": "one cell of amorphous CaZrO₃", "formula": "Ca21Zr21O63", "method": "Quenched from the melt with the learned potential PET-MAD, which also gave the vibrations, and relaxed with its cell in r²SCAN (our DFT code). The gap with vibrations is from one snapshot, so its difference from the gap at rest is noisy. A gap is at Γ. It passes over one filled level for every 20 anions, and up to as many empty ones that are spread over fewer than ten atoms. The optical permittivity is from r²SCAN in VASP.", "check_against_measurements": {"summary": "This method failed its check, against internal photoemission from one group on 12 channels and photoemission from seven groups on silicon. Between channels, a change in the insulator's conduction edge over the channel's valence edge was 0.68 eV off (root mean square), where 0.5 was allowed and predicting no change gives 0.70. A change of insulator was 0.69 eV off for electrons, against 0.64, and 0.87 for holes, against 0.92. Without silica, both were about twice as far off as predicting no change. Against internal photoemission, the conduction edges of insulators other than silica lay 0.5 eV too low on silicon, on average, and 0.5 eV too high on germanium. Barriers for holes were 0.7 eV too high on average, and Al₂O₃'s and HfO₂'s on silicon 0.9 to 2.3 eV too high. Nine of the alloy channels weren't compared, SiGe among them. The channel's gap, which the barrier for electrons subtracts, is unchecked, as are the density, the permittivity and the bonds.", "properties": {}}, "caveats": ["By our own rule, a cell is partly crystallised if its cations' strongest Bragg peak is over half a perfect crystal's. Glassy ones have 0.15 to 0.4 of it, and some lie between.", "The hybrid's gaps of these glasses can miss those of real films by about 2 eV either way. Silica's is 9.9 eV against a measured 8.9 (Afanas'ev and Stesmans, 2000)."], "quench_ps": 13.8, "partly_crystallised": false, "density_g_cm3": 4.088, "optical_permittivity_zz": 3.633, "gap_ev": {"r2scan": 4.324, "hse06": 5.333, "dielectric_dependent_pbe0": 6.303, "dielectric_dependent_pbe0_with_vibrations": 5.933}, "cations": {"Ca": {"anions_around": 5.762, "median_bond_angstrom": 2.356}, "Zr": {"anions_around": 5.952, "median_bond_angstrom": 2.117}}, "largest_force_left_ev_angstrom": 0.025, "structure_from_learned_potential": {"lattice_angstrom": [[11.657, 0.0, 0.0], [0.0, 11.657, 0.0], [0.0, 0.0, 11.657]], "sites_fractional": [["O", 0.4496, 0.4349, 0.0077], ["O", 0.0024, 0.668, 0.6635], ["O", 0.4404, 0.2162, 0.7259], ["O", 0.735, 0.6541, 0.6478], ["O", 0.6373, 0.4363, 0.6069], ["O", 0.3227, 0.0102, 0.5094], ["Zr", 0.0144, 0.2104, 0.1484], ["Zr", 0.5744, 0.7463, 0.4287], ["Zr", 0.7246, 0.9807, 0.2685], ["O", 0.6268, 0.919, 0.4423], ["Ca", 0.668, 0.5468, 0.2458], ["O", 0.547, 0.9543, 0.2293], ["O", 0.3692, 0.8771, 0.6918], ["Zr", 0.1291, 0.0849, 0.5819], ["Zr", 0.0904, 0.6309, 0.4867], ["O", 0.9249, 0.5913, 0.1982], ["Ca", 0.3423, 0.7477, 0.2566], ["Zr", 0.4512, 0.2856, 0.9087], ["O", 0.1691, 0.4611, 0.7273], ["O", 0.0536, 0.058, 0.054], ["Ca", 0.3401, 0.5151, 0.5027], ["Ca", 0.689, 0.8717, 0.7905], ["Ca", 0.0165, 0.434, 0.3005], ["O", 0.2805, 0.9772, 0.9688], ["O", 0.0369, 0.0105, 0.7354], ["O", 0.1065, 0.0879, 0.4093], ["Ca", 0.7204, 0.2699, 0.2537], ["O", 0.7173, 0.1191, 0.3897], ["O", 0.287, 0.6728, 0.843], ["O", 0.3839, 0.1217, 0.2822], ["Ca", 0.3959, 0.8397, 0.8842], ["O", 0.5286, 0.6816, 0.2808], ["O", 0.1668, 0.4957, 0.415], ["O", 0.577, 0.9906, 0.685], ["Zr", 0.8922, 0.0981, 0.7425], ["O", 0.2211, 0.6646, 0.609], ["Ca", 0.8952, 0.8801, 0.9919], ["O", 0.0058, 0.5673, 0.8795], ["O", 0.9797, 0.7503, 0.4243], ["Ca", 0.1561, 0.1002, 0.8719], ["O", 0.142, 0.2838, 0.2188], ["O", 0.2114, 0.7342, 0.3999], ["O", 0.9493, 0.5116, 0.469], ["Zr", 0.6744, 0.0588, 0.5552], ["Ca", 0.5865, 0.7825, 0.0956], ["Ca", 0.8575, 0.4778, 0.0447], ["Ca", 0.1099, 0.3892, 0.9177], ["O", 0.7644, 0.4981, 0.8673], ["O", 0.7674, 0.8325, 0.1725], ["O", 0.7591, 0.095, 0.1499], ["Zr", 0.4577, 0.0137, 0.3804], ["O", 0.1967, 0.2584, 0.5546], ["Ca", 0.54, 0.5784, 0.6982], ["Zr", 0.8889, 0.7527, 0.2741], ["O", 0.5725, 0.9062, 0.9471], ["O", 0.7277, 0.4258, 0.3823], ["O", 0.0852, 0.8084, 0.9563], ["O", 0.8327, 0.7585, 0.8549], ["O", 0.8124, 0.983, 0.6287], ["O", 0.7392, 0.6695, 0.3945], ["O", 0.5164, 0.619, 0.886], ["O", 0.0941, 0.2558, 0.7699], ["Zr", 0.3542, 0.5875, 0.978], ["Ca", 0.1045, 0.9018, 0.3496], ["O", 0.6905, 0.3985, 0.1054], ["O", 0.8461, 0.2456, 0.822], ["O", 0.8585, 0.4515, 0.6637], ["O", 0.5003, 0.1643, 0.0044], ["Zr", 0.7415, 0.3511, 0.7453], ["O", 0.252, 0.9113, 0.2079], ["Ca", 0.0609, 0.651, 0.0585], ["Zr", 0.5162, 0.3114, 0.5786], ["O", 0.3851, 0.7268, 0.067], ["Zr", 0.2622, 0.2961, 0.7116], ["O", 0.4151, 0.8425, 0.4112], ["O", 0.6917, 0.2152, 0.6364], ["O", 0.2567, 0.1048, 0.7111], ["Zr", 0.4137, 0.0457, 0.6573], ["Zr", 0.1544, 0.9163, 0.0685], ["O", 0.684, 0.6206, 0.0686], ["O", 0.0219, 0.8147, 0.1781], ["Ca", 0.407, 0.0338, 0.1113], ["O", 0.9795, 0.334, 0.0444], ["Zr", 0.1427, 0.6215, 0.7688], ["O", 0.5066, 0.1271, 0.5165], ["O", 0.88, 0.9366, 0.3419], ["O", 0.2027, 0.5298, 0.0264], ["O", 0.4304, 0.3515, 0.4434], ["O", 0.1342, 0.8998, 0.5538], ["Ca", 0.6699, 0.0777, 0.9794], ["Ca", 0.0217, 0.356, 0.6143], ["Zr", 0.6169, 0.4992, 0.9728], ["Ca", 0.2599, 0.2417, 0.3664], ["O", 0.966, 0.1677, 0.5857], ["Ca", 0.9162, 0.1218, 0.4088], ["Zr", 0.7792, 0.5249, 0.5077], ["O", 0.5957, 0.3601, 0.8434], ["O", 0.4755, 0.6622, 0.5377], ["O", 0.9135, 0.2614, 0.2769], ["Zr", 0.8584, 0.6171, 0.7718], ["Ca", 0.953, 0.8492, 0.6049], ["O", 0.3986, 0.4199, 0.6643], ["Zr", 0.2923, 0.8214, 0.5433], ["O", 0.2804, 0.2828, 0.892], ["O", 0.8129, 0.0066, 0.8695]]}, "structure_after_r2scan": {"lattice_angstrom": [[11.802, -0.204, 0.34], [-0.204, 11.55, -0.341], [0.34, -0.341, 11.242]], "sites_fractional": [["O", 0.4439, 0.4296, 0.0315], ["O", 0.0177, 0.6665, 0.6699], ["O", 0.4419, 0.2338, 0.7297], ["O", 0.7858, 0.6804, 0.636], ["O", 0.6375, 0.4699, 0.6245], ["O", 0.319, 0.0218, 0.5098], ["Zr", 0.0017, 0.1898, 0.1163], ["Zr", 0.5647, 0.7493, 0.4282], ["Zr", 0.7323, 0.9821, 0.2652], ["O", 0.6284, 0.9262, 0.4384], ["Ca", 0.601, 0.491, 0.2676], ["O", 0.5587, 0.9483, 0.2224], ["O", 0.3518, 0.9007, 0.6967], ["Zr", 0.136, 0.0832, 0.5856], ["Zr", 0.0849, 0.636, 0.4867], ["O", 0.9221, 0.5899, 0.201], ["Ca", 0.3376, 0.7487, 0.2536], ["Zr", 0.4414, 0.2803, 0.9119], ["O", 0.1546, 0.4422, 0.7281], ["O", 0.0493, 0.0156, 0.0457], ["Ca", 0.3519, 0.5294, 0.459], ["Ca", 0.6839, 0.9021, 0.8023], ["Ca", 0.0326, 0.4337, 0.2675], ["O", 0.2858, 0.97, 0.9634], ["O", 0.0442, 0.0125, 0.7393], ["O", 0.103, 0.0767, 0.4098], ["Ca", 0.7679, 0.2735, 0.2641], ["O", 0.73, 0.1263, 0.3863], ["O", 0.3184, 0.6033, 0.8225], ["O", 0.3881, 0.1086, 0.2671], ["Ca", 0.3821, 0.818, 0.8709], ["O", 0.4838, 0.6426, 0.3128], ["O", 0.1605, 0.4879, 0.425], ["O", 0.5702, 0.0108, 0.6888], ["Zr", 0.9156, 0.1233, 0.7815], ["O", 0.2278, 0.6713, 0.6123], ["Ca", 0.8797, 0.9142, 0.0134], ["O", 0.0005, 0.563, 0.8835], ["O", 0.9693, 0.7453, 0.4241], ["Ca", 0.1707, 0.0948, 0.8875], ["O", 0.1548, 0.229, 0.1493], ["O", 0.2063, 0.7283, 0.3948], ["O", 0.9431, 0.5123, 0.4477], ["Zr", 0.6788, 0.0686, 0.559], ["Ca", 0.5887, 0.7668, 0.0771], ["Ca", 0.8411, 0.4811, 0.0531], ["Ca", 0.0978, 0.3811, 0.9327], ["O", 0.7571, 0.5141, 0.8717], ["O", 0.7642, 0.8269, 0.1648], ["O", 0.8025, 0.0946, 0.1431], ["Zr", 0.4607, 0.0192, 0.3734], ["O", 0.2074, 0.2613, 0.5416], ["Ca", 0.4962, 0.5751, 0.7144], ["Zr", 0.8704, 0.7434, 0.2754], ["O", 0.5467, 0.8853, 0.9413], ["O", 0.7, 0.4061, 0.4094], ["O", 0.1566, 0.7515, 0.9224], ["O", 0.842, 0.7815, 0.8566], ["O", 0.8178, 0.0127, 0.6282], ["O", 0.7228, 0.6648, 0.388], ["O", 0.5263, 0.6129, 0.9101], ["O", 0.0161, 0.1973, 0.9143], ["Zr", 0.3465, 0.5671, 0.9906], ["Ca", 0.0911, 0.8903, 0.3437], ["O", 0.6893, 0.3623, 0.1042], ["O", 0.8162, 0.2642, 0.8336], ["O", 0.863, 0.4605, 0.6574], ["O", 0.5037, 0.1577, 0.9886], ["Zr", 0.7357, 0.3654, 0.7371], ["O", 0.24, 0.9004, 0.2037], ["Ca", 0.055, 0.6411, 0.0599], ["Zr", 0.5556, 0.3387, 0.5187], ["O", 0.3757, 0.7222, 0.0623], ["Zr", 0.2832, 0.3201, 0.69], ["O", 0.4139, 0.8475, 0.4099], ["O", 0.6906, 0.2436, 0.6086], ["O", 0.2516, 0.1343, 0.7123], ["Zr", 0.4128, 0.0671, 0.6583], ["Zr", 0.1604, 0.89, 0.0576], ["O", 0.6701, 0.5954, 0.1102], ["O", 0.0129, 0.8073, 0.1595], ["Ca", 0.4341, 0.0093, 0.0836], ["O", 0.9656, 0.3578, 0.0895], ["Zr", 0.151, 0.6225, 0.7777], ["O", 0.5108, 0.1431, 0.5061], ["O", 0.874, 0.9315, 0.3413], ["O", 0.1945, 0.521, 0.0594], ["O", 0.4741, 0.387, 0.3859], ["O", 0.128, 0.8962, 0.5522], ["Ca", 0.7002, 0.1847, 0.9851], ["Ca", 0.0372, 0.3763, 0.5719], ["Zr", 0.61, 0.4926, 0.9837], ["Ca", 0.2323, 0.2024, 0.3262], ["O", 0.99, 0.1892, 0.6159], ["Ca", 0.9216, 0.1179, 0.4314], ["Zr", 0.7834, 0.5424, 0.5114], ["O", 0.5948, 0.3499, 0.8577], ["O", 0.4856, 0.688, 0.5646], ["O", 0.9525, 0.2492, 0.2943], ["Zr", 0.8677, 0.6261, 0.7805], ["Ca", 0.9385, 0.8509, 0.6261], ["O", 0.4082, 0.4214, 0.6143], ["Zr", 0.2842, 0.8319, 0.5464], ["O", 0.274, 0.3093, 0.8798], ["O", 0.8038, 0.0333, 0.8855]]}, "run_times": ["r²SCAN and HSE06 on the channel's crystal in our DFT code (8 atoms): 44 s on 16 vCPUs (Intel Xeon).", "melt, quench and vibrations of the glass with PET-MAD, 6 runs (105 atoms): 1,659 to 1,747 s each on 4 vCPUs (AMD EPYC).", "r²SCAN relaxation of the glass in our DFT code, 6 runs (105 atoms): 138 to 1,186 s each on 16 vCPUs (AMD EPYC, Intel Xeon).", "levels of the glass in our DFT code, once with HSE06 and twice with dielectric-dependent PBE0, 6 runs (105 atoms): 215 to 471 s each on 16 vCPUs (AMD EPYC, Intel Xeon).", "melt and quench of the insulator on the channel with PET-MAD, 10 runs (229 atoms): 800 to 1,301 s each on 16 vCPUs (AMD EPYC, Intel Xeon).", "r²SCAN relaxation of the stack in our DFT code, 10 runs (229 atoms): 224 to 701 s each on 16 vCPUs (AMD EPYC, Intel Xeon)."]}